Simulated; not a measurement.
{"series": "Loss of X from PX2 as a radical, in the gas", "what_changes": "the ligand X", "about": "These values are gathered from the members' own records, and the series may have further members that aren't given here. A pair of members is compared in the methods that have both. The methods disagree on it if two put it in opposite orders, each by more than any stated margin, and it's otherwise too close to tell if one is within that margin. Signs are counted likewise. A percentage is null where the mean size is within the margin. Agreement between methods doesn't show that they're right.", "quantities": [{"quantity": "the reaction's enthalpy at 298 K, in kJ/mol", "methods_and_checks": ["Single points, in Gaussian bases, on PBE0-D3(BJ) structures, with shared vibrational and spin–orbit terms. CCSD(T) is in a triple-zeta basis, with MP2's correction to quadruple zeta. A member may never have been made. The check that follows covers only the members that are marked as within it. On 36 measured main-group bond enthalpies (nearly all to H, halogens or alkyls, and none of them to Ga or In), ωB97M-V is off by a mean of 10 kJ/mol (3.1%), and passes the marks that were set beforehand."], "members": [{"member": "PH2 (X = H)", "note": "It's within the check.", "ωB97M-V": 326.2, "PBE0-D3(BJ)": 315.6, "r²SCAN-D4": 320.7, "ωB97M(2)": 320.6, "CCSD(T)": 318.2}, {"member": "PMe2 (X = Me)", "note": "It's within the check.", "ωB97M-V": 291.8, "PBE0-D3(BJ)": 284.6, "r²SCAN-D4": 269.3, "ωB97M(2)": 287.2, "CCSD(T)": 277.7}, {"member": "PEt2 (X = Et)", "note": "It's within the check.", "ωB97M-V": 280.9, "PBE0-D3(BJ)": 271.3, "r²SCAN-D4": 256.5, "ωB97M(2)": 278.3, "CCSD(T)": 270.6}, {"member": "PF2 (X = F)", "note": "It's within the check.", "ωB97M-V": 505.5, "PBE0-D3(BJ)": 488.7, "r²SCAN-D4": 496.5, "ωB97M(2)": 494.6, "CCSD(T)": 490.3}, {"member": "PCl2 (X = Cl)", "note": "It's within the check.", "ωB97M-V": 331.9, "PBE0-D3(BJ)": 329.2, "r²SCAN-D4": 330.0, "ωB97M(2)": 320.3, "CCSD(T)": 311.3}, {"member": "PBr2 (X = Br)", "note": "It's within the check.", "ωB97M-V": 258.1, "PBE0-D3(BJ)": 267.5, "r²SCAN-D4": 268.9, "ωB97M(2)": 258.5, "CCSD(T)": 251.9}, {"member": "PI2 (X = I)", "note": "It's within the check.", "ωB97M-V": 189.1, "PBE0-D3(BJ)": 204.1, "r²SCAN-D4": 200.6, "ωB97M(2)": 194.0, "CCSD(T)": 189.6}, {"member": "P(NMe2)2 (X = NMe2, dimethylamido)", "ωB97M-V": 266.3, "PBE0-D3(BJ)": 267.1, "r²SCAN-D4": 256.5, "ωB97M(2)": 269.5, "CCSD(T)": 262.3}, {"member": "P(OH)2 (X = OH, hydroxo)", "ωB97M-V": 404.5, "PBE0-D3(BJ)": 390.6, "r²SCAN-D4": 388.9, "ωB97M(2)": 398.9, "CCSD(T)": 391.5}], "agreement": {"margin": 4.0, "all methods": {"on_each_member's_sign": {"agree": 9, "disagree": 0}, "on_each_pair's_order": {"agree": 31, "disagree": 3, "too_close_to_tell": 2}}, "PBE0-D3(BJ) against ωB97M-V": {"on_each_member's_sign": {"agree": 9, "disagree": 0}, "on_each_pair's_order": {"agree": 34, "disagree": 0, "too_close_to_tell": 2}, "mean_difference": -3.96, "mean_absolute_difference_as_percent_of_the_mean_size": 3.0, "mean_absolute_difference_in_changes_between_members_as_percent_of_their_mean_size": 12.1}, "r²SCAN-D4 against ωB97M-V": {"on_each_member's_sign": {"agree": 9, "disagree": 0}, "on_each_pair's_order": {"agree": 32, "disagree": 2, "too_close_to_tell": 2}, "mean_difference": -7.38, "mean_absolute_difference_as_percent_of_the_mean_size": 3.9, "mean_absolute_difference_in_changes_between_members_as_percent_of_their_mean_size": 14.6}, "ωB97M(2) against ωB97M-V": {"on_each_member's_sign": {"agree": 9, "disagree": 0}, "on_each_pair's_order": {"agree": 35, "disagree": 0, "too_close_to_tell": 1}, "mean_difference": -3.6, "mean_absolute_difference_as_percent_of_the_mean_size": 1.7, "mean_absolute_difference_in_changes_between_members_as_percent_of_their_mean_size": 6.6}, "CCSD(T) against ωB97M-V": {"on_each_member's_sign": {"agree": 9, "disagree": 0}, "on_each_pair's_order": {"agree": 35, "disagree": 1}, "mean_difference": -10.1, "mean_absolute_difference_as_percent_of_the_mean_size": 3.2, "mean_absolute_difference_in_changes_between_members_as_percent_of_their_mean_size": 7.4}}}, {"quantity": "the length of the bond that breaks, in Å", "methods_and_checks": ["Relaxed in PBE0-D3(BJ), in the DFT code. On 33 measured gas-phase bond lengths, PBE0-D3(BJ) is off by a mean of 0.009 Å (0.5%), and passes the marks that were set beforehand."], "members": [{"member": "PH2 (X = H)", "PBE0-D3(BJ)": 1.423}, {"member": "PMe2 (X = Me)", "PBE0-D3(BJ)": 1.839}, {"member": "PEt2 (X = Et)", "PBE0-D3(BJ)": 1.847}, {"member": "PF2 (X = F)", "PBE0-D3(BJ)": 1.585}, {"member": "PCl2 (X = Cl)", "PBE0-D3(BJ)": 2.034}, {"member": "PBr2 (X = Br)", "PBE0-D3(BJ)": 2.199}, {"member": "PI2 (X = I)", "PBE0-D3(BJ)": 2.412}, {"member": "P(NMe2)2 (X = NMe2, dimethylamido)", "PBE0-D3(BJ)": 1.698}, {"member": "P(OH)2 (X = OH, hydroxo)", "PBE0-D3(BJ)": 1.652}]}]}